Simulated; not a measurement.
{"formula": "Sc5Sn2Sb2", "space_group": "Cmce", "property": "relaxed structure and formation energy", "method": {"name": "r²SCAN", "program": "dft", "known_error": "On compounds other than oxides and halides in our tests, it missed measured formation enthalpies by 0.06 eV per atom and volumes by 1.6% on average. Its competing phases and elements may have used any of our builds. Put on one zero, their energies agreed within 0.13 meV per atom in nine of ten, but about one magnetic run in fifty ended in another state."}, "notes": ["A learned potential took the relaxation's first steps, and DFT finished it. No distortion of lower symmetry was looked for, except any that an order of spins or orbitals brings, so the crystal may be unstable against one.", "The values with spin–orbit coupling rest on a further run, with no atom moved and the spins started along c. All the others leave it out.", "The hull is built from a list of measured and predicted phases of these elements, in the same method. Most of those were relaxed by a learned potential and then loosely by DFT, which in a few left the potential's cell as it was.", "In our tests the cohesive energies of 22 transition metals missed by 0.4 eV per atom on average, and a compound carries its elements' errors in proportion.", "The states at the Fermi level are averaged over about 0.1 eV.", "A label such as Sc1 counts that element's sites, in the structure's order.", "Our list of phases has no other structure of this formula, so none was compared.", "r²SCAN puts grey tin, the reference for Sn, about 0.1 eV per atom too far below white tin, the metal (against the real difference in Mehl et al., arXiv:2010.07168). So a metal's formation energy can be about 0.1 eV too high for each Sn atom, as our fit to measured intermetallics also finds, with a wide scatter. That changes its energy above the hull only where elemental Sn is a competing phase."], "caution": "Some of these results are doubtful; see the notes after them.", "values": {"formation_energy_eV_per_atom": -0.917, "energy_above_hull_meV_per_atom": 0, "cohesive_energy_eV_per_atom": 4.45, "band_gap_eV": 0.0, "states_at_fermi_level_per_eV_per_atom": 0.57, "unenhanced_sommerfeld_coefficient_mJ_per_K2_per_mol_of_atoms": 1.35, "density_g_per_cm3": 5.44, "volume_Å3_per_atom": 23.95, "magnetic_order": "ferromagnetic", "kind_of_order_is_decided_in_this_method": true, "net_moment_μB_per_formula_unit": 1.2, "formation_energy_with_spin_orbit_eV_per_atom": -0.918, "band_gap_with_spin_orbit_eV": 0.0, "states_at_fermi_level_with_spin_orbit_per_eV_per_atom": 0.57, "dimensions_of_bonding": 3, "is_polar": false, "nearest_neighbours_Å": {"Sc–Sn": 2.92, "Sc–Sb": 2.94}, "neighbours": {"Sc1": "2 Sb at 2.94 Å, 4 Sn (2 at 2.98 and 2 at 2.99 Å) and 8 Sc at 3.49 Å", "Sc2": "3 Sn (1 at 2.92 and 2 at 3.05 Å), 3 Sb (1 at 2.95 and 2 at 3.05 Å) and 4 Sc (2 at 3.49, 1 at 3.56 and 1 at 3.59 Å)", "Sn": "8 Sc at 2.92 to 3.05 Å and 1 Sn at 3.03 Å", "Sb": "7 Sc (1 at 2.94, 2 at 2.95 and 4 at 3.05 Å)"}, "lowest_mixture_of_other_formulas": [{"formula": "ScSb", "space_group": "Fm-3m", "share_of_atoms": 0.444, "formation_energy_eV_per_atom": -1.121, "structure_is_from": "the Materials Project"}, {"formula": "Sc5Sn3", "space_group": "P6_3/mcm", "share_of_atoms": 0.381, "formation_energy_eV_per_atom": -0.753, "structure_is_from": "the Materials Project"}, {"formula": "Sc6Sn5", "space_group": "Ibam", "share_of_atoms": 0.175, "formation_energy_eV_per_atom": -0.729, "structure_is_from": "the Materials Project"}], "energy_above_that_mixture_meV_per_atom": -5}, "structure": {"cell": {"a": 14.51, "b": 7.705, "c": 7.713}, "sites": [["Sc", "4a", 0, 0, 0], ["Sc", "16g", 0.1352, 0.1632, 0.337], ["Sn", "8f", 0, 0.1394, 0.6384], ["Sb", "8d", 0.2029, 0, 0]], "relaxed_in": "r²SCAN", "before_relaxation": {"source": "a guess, made by putting other elements into another crystal's structure, and relaxing or resizing it with learned potentials", "space_group": "Cmce", "cell": {"a": 14.611, "b": 7.707, "c": 7.723}, "sites": [["Sc", "4a", 0, 0, 0], ["Sc", "16g", 0.1356, 0.1635, 0.3385], ["Sn", "8f", 0, 0.1405, 0.6402], ["Sb", "8d", 0.2032, 0, 0]]}}, "notes_on_the_results": {"notes": ["The formation energy is relative to hcp Sc (ferromagnetic in r²SCAN, unlike the real metal; the moments lower that metal by about 40 meV per Sc atom), grey Sn and rhombohedral Sb.", "The relaxed crystal is itself among the listed phases, one built by analogy with a form of Y₅Sn₂Sb₂.", "DFT often gives a metal weak moments that the real one lacks, so this one's may not be real."]}, "run_times": {"relaxation_and_ground_state": ["The learned potential PET-MAD, first guess at the structure, which DFT may not use (18 atoms): 8 s on 4 vCPUs (Intel Xeon).", "r²SCAN single point, 2 runs (18 atoms): 23 s (3×3×3 k-mesh, spin-polarised) and 23 s (90 k-points, light settings) on 4 vCPUs (AMD EPYC).", "r²SCAN single point, 19 runs: from 11 s (18 atoms, 90 k-points, spin-polarised, light settings) to 55 s (36 atoms, 48 k-points, spin-polarised, light settings) on 16 vCPUs (AMD EPYC), summing to 11 min.", "r²SCAN relaxation, 2 runs (18 atoms, 90 k-points, 5 steps): 22 s and 39 s (spin-polarised) on 16 vCPUs (AMD EPYC).", "r²SCAN single point with band energies (18 atoms, 200 k-points, bands at 122 k-points, spin-polarised): 64 s on 16 vCPUs (AMD EPYC).", "r²SCAN single point with density of states (18 atoms, 48 k-points, 384-point k-mesh for the density of states, spin-polarised): 30 s on 16 vCPUs (AMD EPYC).", "r²SCAN+SOC single point with density of states (18 atoms, 48 k-points, 384-point k-mesh for the density of states): 1.9 min on 16 vCPUs (AMD EPYC).", "Together these used 4.3 vCPU-hours."]}}